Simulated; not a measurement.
{"film": "amorphous In–Ga–Zn oxide (In:Ga:Zn = 3:2:1)", "defect": "none", "method": "Plane-wave PAW DFT in VASP 6.6.1, with the potentials In_d, Ga_d_GW, Zn, O and H, at 450 eV, in a periodic amorphous cell of about 72 metal atoms, made self-consistent at the one k-point (¼, ¼, ¼). Each run begins with a rough one in PBEsol, which in a charged cell gives a BRMIX warning, as it starts from neutral atoms. Every run is a single point at a structure that r²SCAN relaxed in our DFT code, in a cell that a learned potential had quenched. The O K edge is the absorption of X-rays by one O's 1s electron, in the dipole approximation, as the mean of three polarisations. The cell is made self-consistent, without spin, with a whole 1s electron or half of one taken from that O and from the cell, in the meta-GGA r²SCAN or LAK. With that density held, the empty levels are found at four special k-points. A line's energy is its level, plus the cost in total energy of the whole hole in the same functional, plus one constant for each method, which puts crystalline ZnO's highest peak at 537.6 eV, the median of seven published spectra, which span 1.1 eV. Lines are Gaussians, 1 eV wide at half height, and there are no vibrations or excitations of a second electron. Everything is for 528 to 548 eV. The edge is where the cross-section first reaches 0.25 Mb, the mean energy is weighted by it, and a peak is a maximum that stands out by 3% of the highest. An initial-state shift is the depth of r²SCAN's 1s level with no hole, less the mean in the perfect cell. The O were drawn at random. In, Ga and Zn count as bonded to O within 2.65, 2.35 and 2.5 Å, and to H within 2.45, 2.2 and 2.25, and H to O within 1.3.", "film's_making": "The film is modelled by 8 cubic, periodic and stoichiometric cells of 174 atoms, with no surface and no hydrogen of their own. A learned potential cooled each from a melt, at 10 K/ps from 1,900 to 700 K, at no pressure. r²SCAN relaxed the cells to zero pressure, though a cube keeps a shear stress of about 1 GPa, and aged them: it put a vacancy (neutral, and +2) or a proton at each O, or a hydride beside each metal atom, relaxed, undid that and relaxed again, and kept any form that was over 0.04 eV lower with no O–O or metal–metal bond. A wider search can still find lower ones. A sputtered or ALD film isn't made so, and its structure may differ.", "known_errors": "At three sites in r²SCAN with a whole hole, a 3×3×3 mesh in place of the four k-points changed the cross-section by 1% on average, and moved the edge and peaks by at most 0.1 eV, though a faint peak can come or go. No larger cell was tried, and no second code has repeated a spectrum.", "lab_check": "Six measured peaks of crystalline β-Ga₂O₃, In₂O₃ and Mg(OH)₂ were compared with our nearest ones. On the scale that we had fixed beforehand, from the highest peaks of ZnO and MgO, r²SCAN's with a whole hole were 1.0 eV off on average, or 30% of the peaks' spacing, which misses our bar of 15%. That matched different peaks of MgO, so after seeing the spectra we set the scale here on ZnO alone. On it the miss is 0.5 eV (15%) with a whole hole in either functional, which is no fresh test. Half a hole does as well on the oxides, but gives no separate first peak in the hydroxide. The heights weren't checked, and we found no measured spectrum of a film like these or of a defect.", "series": "O K edges: perfect cells of amorphous In–Ga–Zn oxide (In:Ga:Zn = 3:2:1)", "cell": {"name": "cell 4", "atoms": "In36 Ga24 Zn12 O102", "side_Å": 13.03, "film's_density_g/cm³": 6.15}, "atoms": [{"O": "atom 79", "neighbours_(and_how_many_O_each_metal_has)": "Ga at 1.90 Å (4 O), Ga at 1.93 Å (4 O), Ga at 2.21 Å (5 O), In at 2.22 Å (6 O)", "initial-state_shift_in_r²SCAN_eV": 0.58, "cross-section_in_Mb_at_every_0.5_eV_from_528_eV": {"r²SCAN, whole hole": "0.00 0.00 0.00 0.00 0.00 0.00 0.01 0.03 0.09 0.20 0.39 0.66 1.06 1.26 1.24 1.15 1.01 0.87 0.79 0.76 0.73 0.62 0.52 0.51 0.52 0.59 0.65 0.56 0.46 0.45 0.46 0.41 0.36 0.35 0.35 0.35 0.33 0.32 0.31 0.31 0.31"}, "peaks_in_eV_(and_Mb)": {"r²SCAN, whole hole": "534.6 (1.27), 540.9 (0.65)", "r²SCAN, half a hole": "535.4 (1.22), 540.8 (0.79), 542.6 (0.64)", "LAK, whole hole": "534.6 (1.23), 541.0 (0.63)"}, "edge_eV": {"r²SCAN, whole hole": 532.64, "r²SCAN, half a hole": 532.73, "LAK, whole hole": 532.61}, "mean_energy_eV": {"r²SCAN, whole hole": 538.65, "r²SCAN, half a hole": 539.01, "LAK, whole hole": 538.64}}, {"O": "atom 80", "neighbours_(and_how_many_O_each_metal_has)": "Ga at 1.82 Å (4 O), In at 2.09 Å (6 O), In at 2.14 Å (6 O)", "initial-state_shift_in_r²SCAN_eV": -0.63, "cross-section_in_Mb_at_every_0.5_eV_from_528_eV": {"r²SCAN, whole hole": "0.00 0.00 0.00 0.00 0.01 0.03 0.08 0.17 0.32 0.57 0.78 0.82 0.81 0.75 0.64 0.52 0.55 0.64 0.68 0.75 0.84 0.94 0.97 0.92 0.80 0.65 0.56 0.53 0.47 0.38 0.33 0.29 0.26 0.21 0.21 0.24 0.26 0.27 0.28 0.28 0.29"}, "peaks_in_eV_(and_Mb)": {"r²SCAN, whole hole": "533.5 (0.82), 538.9 (0.97)", "r²SCAN, half a hole": "534.1 (0.88), 539.2 (1.22)", "LAK, whole hole": "533.3 (0.78), 538.9 (0.92)"}, "edge_eV": {"r²SCAN, whole hole": 531.79, "r²SCAN, half a hole": 531.79, "LAK, whole hole": 531.74}, "mean_energy_eV": {"r²SCAN, whole hole": 538.39, "r²SCAN, half a hole": 538.71, "LAK, whole hole": 538.37}}, {"O": "atom 156", "neighbours_(and_how_many_O_each_metal_has)": "Ga at 1.82 Å (5 O), Zn at 1.91 Å (4 O), Zn at 1.93 Å (5 O)", "initial-state_shift_in_r²SCAN_eV": -0.23, "cross-section_in_Mb_at_every_0.5_eV_from_528_eV": {"r²SCAN, whole hole": "0.00 0.00 0.00 0.00 0.00 0.01 0.03 0.07 0.14 0.24 0.42 0.63 0.91 1.19 1.27 1.18 1.01 0.79 0.64 0.60 0.59 0.53 0.48 0.58 0.67 0.69 0.61 0.46 0.38 0.33 0.29 0.31 0.36 0.38 0.36 0.33 0.33 0.36 0.41 0.45 0.48"}, "peaks_in_eV_(and_Mb)": {"r²SCAN, whole hole": "534.9 (1.27), 540.4 (0.70), 544.4 (0.38)", "r²SCAN, half a hole": "535.9 (1.26), 540.3 (0.87), 544.0 (0.45)", "LAK, whole hole": "534.8 (1.23), 540.4 (0.68), 544.4 (0.37)"}, "edge_eV": {"r²SCAN, whole hole": 532.52, "r²SCAN, half a hole": 532.57, "LAK, whole hole": 532.43}, "mean_energy_eV": {"r²SCAN, whole hole": 538.75, "r²SCAN, half a hole": 539.04, "LAK, whole hole": 538.68}}, {"O": "atom 103", "neighbours_(and_how_many_O_each_metal_has)": "Ga at 1.88 Å (4 O), Ga at 2.02 Å (5 O), In at 2.29 Å (5 O), In at 2.39 Å (6 O)", "initial-state_shift_in_r²SCAN_eV": 0.45, "cross-section_in_Mb_at_every_0.5_eV_from_528_eV": {"r²SCAN, whole hole": "0.00 0.00 0.00 0.00 0.00 0.00 0.02 0.08 0.21 0.46 0.77 1.06 1.20 1.04 0.77 0.72 0.84 0.87 0.75 0.59 0.56 0.64 0.72 0.71 0.63 0.48 0.39 0.41 0.45 0.52 0.53 0.46 0.38 0.35 0.34 0.33 0.33 0.33 0.34 0.34 0.33"}, "peaks_in_eV_(and_Mb)": {"r²SCAN, whole hole": "534.0 (1.20), 536.3 (0.87), 539.2 (0.73), 542.8 (0.54)", "r²SCAN, half a hole": "534.2 (1.06), 536.2 (1.00), 539.5 (0.93), 542.6 (0.66)", "LAK, whole hole": "534.0 (1.15), 536.3 (0.85), 539.3 (0.69), 542.9 (0.54)"}, "edge_eV": {"r²SCAN, whole hole": 532.11, "r²SCAN, half a hole": 531.92, "LAK, whole hole": 532.05}, "mean_energy_eV": {"r²SCAN, whole hole": 538.52, "r²SCAN, half a hole": 538.76, "LAK, whole hole": 538.52}}, {"O": "atom 148", "neighbours_(and_how_many_O_each_metal_has)": "In at 2.13 Å (5 O), In at 2.16 Å (6 O), In at 2.21 Å (6 O), In at 2.35 Å (5 O)", "initial-state_shift_in_r²SCAN_eV": -0.06, "cross-section_in_Mb_at_every_0.5_eV_from_528_eV": {"r²SCAN, whole hole": "0.00 0.00 0.00 0.00 0.01 0.02 0.07 0.21 0.52 0.94 1.18 1.13 0.86 0.57 0.44 0.50 0.64 0.72 0.63 0.59 0.67 0.72 0.69 0.64 0.59 0.57 0.59 0.53 0.40 0.33 0.33 0.35 0.36 0.35 0.33 0.31 0.32 0.30 0.27 0.28 0.30"}, "peaks_in_eV_(and_Mb)": {"r²SCAN, whole hole": "533.1 (1.19), 536.4 (0.72), 538.5 (0.72)", "r²SCAN, half a hole": "533.4 (1.27), 536.1 (0.82), 538.2 (0.84), 540.8 (0.79)", "LAK, whole hole": "533.1 (1.15), 536.4 (0.70), 538.5 (0.68), 543.6 (0.36)"}, "edge_eV": {"r²SCAN, whole hole": 531.58, "r²SCAN, half a hole": 531.41, "LAK, whole hole": 531.55}, "mean_energy_eV": {"r²SCAN, whole hole": 538.17, "r²SCAN, half a hole": 538.31, "LAK, whole hole": 538.17}}, {"O": "atom 132", "neighbours_(and_how_many_O_each_metal_has)": "Ga at 1.84 Å (5 O), In at 2.03 Å (5 O), In at 2.15 Å (6 O)", "initial-state_shift_in_r²SCAN_eV": -0.31, "cross-section_in_Mb_at_every_0.5_eV_from_528_eV": {"r²SCAN, whole hole": "0.00 0.00 0.00 0.00 0.00 0.01 0.04 0.10 0.21 0.38 0.59 0.77 0.81 0.77 0.74 0.78 0.91 1.13 1.17 0.97 0.85 0.81 0.71 0.55 0.43 0.36 0.34 0.32 0.32 0.34 0.33 0.30 0.27 0.24 0.23 0.25 0.31 0.35 0.39 0.42 0.40"}, "peaks_in_eV_(and_Mb)": {"r²SCAN, whole hole": "533.9 (0.81), 536.8 (1.19)", "r²SCAN, half a hole": "536.8 (1.31)", "LAK, whole hole": "534.0 (0.79), 536.8 (1.15)"}, "edge_eV": {"r²SCAN, whole hole": 532.13, "r²SCAN, half a hole": 532.1, "LAK, whole hole": 532.14}, "mean_energy_eV": {"r²SCAN, whole hole": 538.43, "r²SCAN, half a hole": 538.73, "LAK, whole hole": 538.42}}, {"O": "atom 85", "neighbours_(and_how_many_O_each_metal_has)": "Zn at 1.92 Å (5 O), In at 2.14 Å (5 O), In at 2.28 Å (6 O), In at 2.44 Å (5 O)", "initial-state_shift_in_r²SCAN_eV": -0.19, "cross-section_in_Mb_at_every_0.5_eV_from_528_eV": {"r²SCAN, whole hole": "0.00 0.00 0.00 0.00 0.01 0.02 0.07 0.19 0.38 0.59 0.79 0.93 1.04 1.02 0.79 0.66 0.80 0.91 0.84 0.74 0.67 0.62 0.52 0.44 0.47 0.51 0.49 0.45 0.38 0.32 0.30 0.33 0.35 0.37 0.37 0.34 0.33 0.33 0.32 0.31 0.29"}, "peaks_in_eV_(and_Mb)": {"r²SCAN, whole hole": "534.2 (1.07), 536.5 (0.91), 540.6 (0.51), 544.7 (0.37)", "r²SCAN, half a hole": "534.2 (1.08), 536.5 (1.15), 540.4 (0.66), 544.3 (0.44)", "LAK, whole hole": "534.2 (1.06), 536.4 (0.87), 540.7 (0.50), 544.6 (0.37)"}, "edge_eV": {"r²SCAN, whole hole": 531.68, "r²SCAN, half a hole": 531.5, "LAK, whole hole": 531.67}, "mean_energy_eV": {"r²SCAN, whole hole": 538.22, "r²SCAN, half a hole": 538.4, "LAK, whole hole": 538.19}}, {"O": "atom 78", "neighbours_(and_how_many_O_each_metal_has)": "Ga at 1.88 Å (5 O), Zn at 1.98 Å (4 O), In at 2.12 Å (6 O), Ga at 2.22 Å (5 O)", "initial-state_shift_in_r²SCAN_eV": -0.09, "cross-section_in_Mb_at_every_0.5_eV_from_528_eV": {"r²SCAN, whole hole": "0.00 0.00 0.00 0.00 0.00 0.01 0.02 0.07 0.15 0.25 0.41 0.68 1.08 1.27 1.11 0.86 0.62 0.54 0.64 0.77 0.82 0.85 0.84 0.73 0.58 0.49 0.50 0.51 0.49 0.51 0.52 0.51 0.52 0.48 0.42 0.39 0.39 0.38 0.35 0.35 0.34"}, "peaks_in_eV_(and_Mb)": {"r²SCAN, whole hole": "534.4 (1.27), 538.7 (0.85)", "r²SCAN, half a hole": "534.9 (1.18), 538.9 (1.00), 543.7 (0.65)", "LAK, whole hole": "534.4 (1.17), 538.9 (0.80), 543.8 (0.52)"}, "edge_eV": {"r²SCAN, whole hole": 532.49, "r²SCAN, half a hole": 532.5, "LAK, whole hole": 532.44}, "mean_energy_eV": {"r²SCAN, whole hole": 538.99, "r²SCAN, half a hole": 539.32, "LAK, whole hole": 538.99}}], "mean_spectrum_of_those_atoms": {"cross-section_in_Mb_at_every_0.5_eV_from_528_eV": {"r²SCAN, whole hole": "0.00 0.00 0.00 0.00 0.00 0.01 0.04 0.11 0.25 0.45 0.67 0.84 0.97 0.98 0.87 0.80 0.80 0.81 0.77 0.72 0.72 0.72 0.68 0.64 0.58 0.54 0.52 0.47 0.42 0.40 0.39 0.37 0.36 0.34 0.33 0.32 0.32 0.33 0.33 0.34 0.34", "r²SCAN, half a hole": "0.00 0.00 0.00 0.00 0.01 0.04 0.08 0.16 0.28 0.44 0.60 0.76 0.88 0.92 0.90 0.89 0.94 0.97 0.92 0.88 0.88 0.88 0.86 0.83 0.77 0.73 0.68 0.60 0.54 0.51 0.49 0.46 0.44 0.41 0.38 0.38 0.38 0.38 0.38 0.38 0.38", "LAK, whole hole": "0.00 0.00 0.00 0.00 0.00 0.01 0.05 0.12 0.26 0.46 0.66 0.83 0.96 0.96 0.85 0.78 0.78 0.78 0.74 0.69 0.68 0.67 0.65 0.61 0.56 0.53 0.50 0.46 0.41 0.39 0.38 0.37 0.36 0.34 0.32 0.31 0.32 0.32 0.33 0.33 0.33"}, "peaks_in_eV_(and_Mb)": {"r²SCAN, whole hole": "534.3 (1.00)", "r²SCAN, half a hole": "534.5 (0.92), 536.4 (0.97)", "LAK, whole hole": "534.2 (0.98)"}, "edge_eV": {"r²SCAN, whole hole": 532.0, "r²SCAN, half a hole": 531.9, "LAK, whole hole": 531.97}, "mean_energy_eV": {"r²SCAN, whole hole": 538.52, "r²SCAN, half a hole": 538.79, "LAK, whole hole": 538.5}}, "run_times": ["r²SCAN ground state, with core levels and field gradients, in VASP (174 atoms): 548 s on 16 vCPUs (AMD EPYC).", "r²SCAN single point with a core hole, and its absorption at that density, in VASP, 8 runs (174 atoms): 2,353 to 3,333 s each on 16 vCPUs (AMD EPYC, Intel Xeon).", "r²SCAN single point with half a core hole, and its absorption at that density, in VASP, 8 runs (174 atoms): 1,626 to 2,932 s each on 16 vCPUs (AMD EPYC, Intel Xeon).", "LAK single point with a core hole, and its absorption at that density, in VASP, 8 runs (174 atoms): 2,184 to 2,784 s each on 16 vCPUs (AMD EPYC, Intel Xeon).", "LAK ground state, with core levels and field gradients, in VASP (174 atoms): 793 s on 16 vCPUs (AMD EPYC)."]}